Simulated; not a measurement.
{"formula": "Rb2HoYSe4", "space_group": "P2/m", "property": "Bader charges", "method": {"name": "r²SCAN+rVV10, with Bader's analysis of the density", "program": "our DFT code", "known_error": "In our tests on ten compounds of lanthanides with 4f in the core, our DFT code's charge on the lanthanide was 0.03 to 0.08 e higher than VASP's, and no other element's differed by more."}, "notes": ["A Bader charge is not an oxidation state: in a salt it's usually smaller, and in an alloy it also counts how the atoms share the space.", "Our own script averages the atoms' charges, and gives any maximum of the density on a bond between two like atoms of a non-metal or metalloid to those atoms.", "The remaining notes are on the crystal's structure and ground state.", "Ho is calculated as trivalent, with its 4f electrons held in the core, so their moment and levels are left out. Its PAW file is pslibrary's, regenerated with an added f projector that was set by agreement with VASP.", "The gap in r²SCAN+rVV10 is usually too narrow, but the 4f levels that are left out, above all Pr's and Tb's, can really lie inside a wide gap, and make the real one narrower still."], "structure": {"cell": {"a": 7.247, "b": 4.184, "c": 8.255, "beta": 107.01}, "sites": [["Rb", "1a", 0, 0, 0], ["Rb", "1e", 0.5, 0.5, 0], ["Ho", "1f", 0, 0.5, 0.5], ["Y", "1g", 0.5, 0, 0.5], ["Se", "2m", 0.2307, 0, 0.6967], ["Se", "2n", 0.2659, 0.5, 0.3026]], "relaxed_in": "r²SCAN+rVV10", "starting_structure": "a calculated one from the Alexandria database"}, "values": {"mean_charges_e": {"Rb": 0.79, "Ho": 1.91, "Y": 1.98, "Se": -1.37}, "mean_basin_volumes_Å3": {"Rb": 28.0, "Ho": 16.2, "Y": 15.3, "Se": 38.0}}, "ground_state": {"method": "r²SCAN+rVV10", "program": "our DFT code", "energy_above_hull_meV_per_atom": 0, "magnetic_order_without_4f_moments": "none"}, "run_times": {"this_property": ["Our DFT code, r²SCAN+rVV10 single point with Bader charges (8 atoms, 168 k-points): 63 s on 4 vCPUs (Intel Xeon)."]}}